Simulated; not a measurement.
{"formula": "CoI2", "space_group": "P-3m1", "property": "relaxed structure and ground state", "method": {"name": "optB88-vdW", "program": "VASP 6.6.1", "in_general": "The crystal is relaxed with density functional theory in VASP, a plane-wave PAW code, using optB88-vdW, a nonlocal van der Waals functional, with spin. DFT starts from a learned potential's guess (PET-MAD or PET-OMat) where that lies near the starting structure, and from the starting structure too where the guess goes far. A few collinear magnetic orders are tried wherever a moment survives, and the relaxation keeps the starting symmetry unless such an order lowers it. All this is at 0 K, for perfectly ordered crystals, without zero-point energy, spin–orbit coupling or a Hubbard U. VASP gives the energies, forces and stresses, and our own optimiser moves the atoms and the cell, with the stress corrected for the finite cutoff.", "caveats": ["This functional's exchange is a GGA's, which makes a magnetic insulator's gap far too narrow, or closes it. In our test rev-vdW-DF2 gave NiCl₂ 1.0 eV, where HSE06 gave 4.2.", "The ground state's runs didn't search the filling of the open d or f shell, so a state of lower energy, perhaps with a gap, may have been missed."]}, "notes": ["This functional's exchange is a GGA's, which makes a magnetic insulator's gap far too narrow, or closes it. In our test rev-vdW-DF2 gave NiCl₂ 1.0 eV, where HSE06 gave 4.2."], "values": {"volume_Å3_per_atom": 28.11, "density_g_per_cm3": 6.16, "formation_energy_eV_per_atom": -0.037, "band_gap_eV": 0.0, "magnetic_order": "antiferromagnetic", "net_spin_moment_μB_per_formula_unit": 0.0, "largest_atomic_spin_moment_μB": 1.24}, "structure": {"cell": {"a": 3.912, "c": 6.363}, "sites": [["Co", "1a", 0, 0, 0], ["I", "2d", "1/3", "2/3", 0.2316]], "relaxed_in": "optB88-vdW", "starting_structure": "a calculated one from the Materials Project", "before_relaxation": {"space_group": "P-3m1", "cell": {"a": 3.892, "c": 6.634}, "sites": [["Co", "1a", 0, 0, 0], ["I", "2d", "1/3", "2/3", 0.2228]]}}, "measured": ["Measured at an unlisted temperature: a = 3.960 Å and c = 6.650 Å (Wyckoff, Crystal Structures, volume 1, 1963; COD 9009100). The relaxed volume is 6.6% smaller. Only the cell is compared, since that entry's coordinates are uncertain."], "notes_on_the_results": {"notes": ["Relaxed CoI₂: space group P-3m1, 3 atoms in the primitive cell, 28.11 Å³ per atom, 6.16 g/cm³", "Neighbours: Co has 6 I at 2.70 Å [CoI₆ octahedron]. I has 3 Co at 2.70 Å. The shortest Co–Co distance is 3.91 Å.", "The strongest bonds, judged by their lengths, form layers, and the shortest contact between those is I–I at 4.09 Å.", "Formation energy: −0.037 eV per atom, from ferromagnetic hcp Co (space group P6_3/mmc) and solid I₂ (space group Cmce).", "Magnetism: antiferromagnetic, with no net moment. Spins are opposed in 2/3 of the Co–Co pairs at 3.91 Å. The spins form alternating (011) layers, 3.0 Å apart. The moments within atomic spheres, whose radii are about 0.4 of each atom's shortest bond and so grow with it, are Co ±1.24, I ±0.03 μB.", "This is the lowest state found from 15 collinear starts. On the structure relaxed from parallel spins, rougher runs with fewer k-points give the states these energies in meV per Co, by the share of Co–Co pairs that are opposed: this order (2/3 at 3.89 Å, all at 6.30 Å and 2/3 at 6.73 Å), −7.1; parallel (1.0 μB on Co), 0; 2/3 at 3.89 Å, none at 6.30 Å and 2/3 at 6.73 Å, +7.0; 2/3 at 3.89 Å, none at 6.30 Å and 1/3 at 6.73 Å, +7.3. With each relaxed and with the full k-points, this state lies 10.2 meV per Co below parallel spins. The list leaves out further states, from +15.2 up.", "This order strains the crystal by up to 2.6% and shifts atoms by up to 0.02 Å, which is averaged out in the structure above. Before that averaging, Co has 6 I (4 at 2.65 and 2 at 2.78 Å).", "Band gap (optB88-vdW): none, so it is a metal. The density of states at the Fermi level, averaged over about 0.1 eV, is 1.13 per eV per atom."]}, "run_times": {"this_calculation": ["VASP, optB88-vdW single point, 20 runs (light settings): from 15 s (3 atoms, 196 k-points, spin-polarised) to 2.3 min (12 atoms, 48 k-points, spin-polarised) on 16 vCPUs, summing to 18 min.", "The learned potential PET-OMat, finite-difference Hessian to precondition DFT's relaxation, 6 runs: from 7 s (6 atoms) to 11 s (3 atoms) on 4 vCPUs, summing to 54 s.", "VASP, optB88-vdW relaxation, 6 runs (spin-polarised): from 2.0 min (3 atoms, 288 k-points, 3 steps) to 30 min (6 atoms, 972 k-points, 5 steps) on 16 vCPUs, summing to 51 min.", "VASP, optB88-vdW single point with band energies (6 atoms, 972 k-points, bands at 204 k-points, spin-polarised): 9.0 min on 16 vCPUs (AMD EPYC).", "Together these used 21 vCPU-hours."]}}